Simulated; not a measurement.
{"formula": "Pt4AgZn5", "space_group": "P4/mmm", "property": "optical response and colour of a metal", "method": {"name": "r²SCAN", "program": "dft", "known_error": "In our tests on 21 metals, its reflectance near 633 nm missed the measured one by 4 percentage points in the median, but by 19 to 28 in copper, TiN and AuAl₂, and in an earlier test by 38 in VN."}, "notes": ["The spectrum is that of independent particles, without local fields or spin–orbit coupling. The free electrons' damping isn't calculated, but taken as 0.1 eV. The transitions between bands are smeared by 0.1 eV, and their lifetimes, which would smooth peaks and dips, are left out.", "A reflectance is a flat surface's at normal incidence, and the colour is that of its mirror reflection in daylight. They and ε are means over polarisations. The film is free-standing and has that mean ε, and the sunlight is AM1.5G. The sphere is far smaller than the wavelength, and a value for a range is a mean over photon energy.", "The lowest plasmon is taken as the first energy at which ε₁ rises through zero with an ε₂ under 2, or under 5 if that zero is sharp."], "values": {"unscreened_plasma_energy_of_free_electrons_eV": 7.04, "least_unscreened_plasma_energy_over_polarisations_eV": 6.53, "polarisation_of_plasmon_and_onset": "along c", "lowest_plasmon_eV": null, "interband_onset_eV": null, "reflectance_percent": {"450 nm": 49, "550 nm": 59, "633 nm": 64, "650 nm": 64}, "permittivity_at_633_nm": {"ε1": -7.6, "ε2": 13}, "interband_ε2": {"0.5 eV": 43, "0.75 eV": 28, "1 eV": 20, "1.25 eV": 16, "1.5 eV": 14, "2 eV": 12, "3 eV": 9.6, "5 eV": 6.2}, "plasmonic_quality_−ε1/ε2_at_633_nm": 0.58, "colour_CIELAB": {"L*": 81, "a*": 0, "b*": 10, "C*": 10}, "sunlight_absorbed_by_an_opaque_piece_percent": 32, "daylight_through_a_10_nm_film_percent": 34, "width_of_hyperbolic_range_eV": 0.0, "absorption_of_a_small_sphere_in_water_um2_per_um3": {"400 to 700 nm": 22, "700 to 1350 nm": 4.9}, "mean_interband_ε2_from_800_to_2500_nm": 22}, "structure": {"cell": {"a": 2.856, "c": 17.733}, "sites": [["Pt", "2g", 0, 0, 0.2057], ["Pt", "2g", 0, 0, 0.4021], ["Ag", "1a", 0, 0, 0], ["Zn", "1d", 0.5, 0.5, 0.5], ["Zn", "2h", 0.5, 0.5, 0.1104], ["Zn", "2h", 0.5, 0.5, 0.3049]], "relaxed_in": "r²SCAN", "starting_structure": "a calculated one from the Alexandria database"}, "ground_state": {"method": "r²SCAN", "program": "dft", "energy_above_hull_meV_per_atom": 21, "magnetic_order": "none"}, "notes_on_the_results": {"notes": ["The free electrons' plasma energy is 7.04 eV (6.5 across c and 8.0 along c). The plasmon is given for light polarised along c, where the crystal conducts best. That polarisation's ε₁ first rises through zero at 5.67 eV, but with an ε₂ of 5.1 that is too damped to count as a plasmon. That polarisation has no plasmon up to 24 eV.", "For light polarised along c, the ε₂ of the transitions between bands is already over 1 at 0.3 eV, the lowest energy that is looked at, so no onset is given.", "At 633 nm, by axis, ε is −3.6 + 16i across c and −16 + 7.8i along c. Depending on the polarisation, it reflects 55% across c and 81% along c, a contrast of 26 points.", "The absorption of a small sphere of it in water has no strong, clear peak between 0.5 and 5 eV, but rises to 67 μm² per μm³ by 5 eV. The sphere's plasmon needs ε₁ near −3.5 and a small ε₂.", "From 4.84 eV to 5.66 eV, ε₁ is negative for one polarisation and positive for another, and that is the widest of several such stretches. But to count as hyperbolic it has to be larger in size than ε₂ in both, and no such range is 0.05 eV wide. Within that stretch it comes nearest at 5.20 eV, where ε is 0.73 + 6.9i across c and −0.68 + 5.1i along c."]}, "run_times": {"this_property": ["r²SCAN single point with independent-particle optics (10 atoms, 484 k-points, 242-point k-mesh for the optics, 143 bands, k·p interpolation between the k-points): 92 s on 4 vCPUs (AMD EPYC)."]}}